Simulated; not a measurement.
{"material": "amorphous Ga₁₂As₁₀Ge₆Se₇₂", "family": "infrared chalcogenide glasses", "design": {"base": "Se", "second": "Ge", "second_percent": 6, "third": "Ga", "third_percent": 12, "fourth": "As", "fourth_percent": 10}, "nominal_atomic_percent": {"As": 10.0, "Ga": 12.0, "Ge": 6.0, "Se": 72.0}, "method": "One cell of this glass, which learned potentials quenched from the melt and DFT then relaxed. One cell's values scatter about the glass's. The melts were cooled under a load, which was chosen to bring six trial glasses near their measured densities. So fast a quench leaves more disorder than a real glass has, and the composition may really crystallise or unmix. VASP then calculated the cells in r²SCAN+rVV10 at one k-point, without spin. A cell counts as relaxed if no force is over 0.15 eV/Å. A learned potential proposes how the ions follow a strain or a field, and directions in which it slides are pinned. That can leave one cell's modulus a fifth too high. The moduli are Voigt's averages, an upper bound. Neighbours are counted within 0.4 Å of the sum of their covalent radii but not across four-membered rings, and their means are over the atoms. The mean bond length averages each kind of bond's median. The formation energy is from the elements' crystals and molecules, whose runs had their own cutoff and k-meshes, with no correction. The electrons' responses are plain r²SCAN's. The spectrum is of independent electrons on a finer mesh, with the empty bands raised by HSE06's shift. Tauc's line is fitted where α is 100,000 to 400,000 per cm. The index is at 1550 nm, from that spectrum alone. The index leaves out the defects' absorption, below the Tauc gap or under 0.25 eV in r²SCAN. A nearly gapless cell's index can be a fifth from the others'.", "check_against_measurements": {"summary": "Against measurements on chalcogenide films and glasses, this method's mean error, and its root-mean-square error in a change, were: density 3% low and 4% (32 cases, and 1 with no value); Young's modulus 14% low and 20% (32 cases); index 7% high and 11% (18 cases); dielectric constant κ 4% high and 24% (8 cases, and 2 with no value); Tauc gap 22% low and 29% (27 cases). Over amorphous materials of all sorts, they were 1% high and 2% for 50 bond lengths, and 1% high and 13% for 53 coordination numbers. Between like materials the Tauc gap did no better than predicting no change. There were too few cases to judge dielectric constant κ. No formation energy or thermal conductivity was compared.", "properties": {"density": {"bar": "met", "least_change_taken_as_resolved": "10%"}, "Young's modulus": {"bar": "missed, with an error in a change of 20%, against a bar of 13% and 44% for predicting no change", "least_change_taken_as_resolved": "22%"}, "refractive index": {"bar": "missed, with an error in a change of 11%, against a bar of 3.5% and 22% for predicting no change", "least_change_taken_as_resolved": "13%"}, "mean bond length": {"bar": "missed, with an error in a change of 2.7% among films, against a bar of 2% and 22% for predicting no change", "least_change_taken_as_resolved": "4%"}, "mean coordination number": {"bar": "missed, with an error in a change of 13% (15% among films), against a bar of 10% and 69% for predicting no change", "least_change_taken_as_resolved": "17%"}}, "failed": {"Tauc gap, between like materials": "an error in a change of 29%, against a bar of 9% and 24% for predicting no change"}}, "atoms_in_the_cell": {"As": 10, "Ga": 12, "Ge": 6, "Se": 72}, "density_g_per_cm3": 4.482, "youngs_modulus_gpa": 17.887, "mean_coordination": 2.56, "mean_bond_length_angstrom": 2.402, "formation_energy_ev_per_atom": -0.197, "bulk_modulus_gpa": 14.771, "shear_modulus_gpa": 6.889, "failures": [], "structure_from_the_learned_potential": {"cubic_cell_side_angstrom": 14.158, "positions_angstrom": {"As": [[4.607, 10.745, 8.155], [8.158, 1.656, 8.049], [5.183, 10.809, 1.091], [11.918, 10.901, 1.557], [10.475, 12.895, 9.517], [12.316, 6.864, 7.202], [5.285, 13.112, 3.683], [11.736, 7.098, 0.221], [0.737, 10.321, 14.011], [0.566, 5.354, 11.027]], "Ga": [[13.329, 13.776, 7.012], [1.617, 3.263, 14.049], [4.103, 1.281, 2.205], [5.695, 7.649, 7.296], [0.425, 2.903, 7.259], [5.068, 11.418, 11.742], [10.382, 13.098, 5.323], [10.877, 10.236, 6.266], [1.181, 3.049, 3.457], [4.155, 3.767, 11.8], [1.889, 0.066, 5.449], [3.814, 0.565, 12.956]], "Ge": [[6.098, 6.741, 3.903], [10.782, 0.186, 1.668], [1.451, 5.732, 5.624], [5.195, 6.403, 10.717], [7.749, 8.851, 9.91], [8.902, 6.468, 2.641]], "Se": [[4.132, 13.46, 11.001], [9.206, 2.38, 13.521], [1.266, 0.68, 7.776], [11.121, 5.044, 13.001], [6.611, 11.254, 3.001], [3.991, 3.483, 1.028], [8.02, 7.607, 7.97], [8.883, 3.921, 8.568], [5.605, 4.156, 9.99], [6.952, 5.194, 2.27], [0.358, 9.722, 3.153], [9.736, 0.73, 10.75], [10.074, 0.799, 3.806], [9.629, 4.216, 6.418], [8.133, 7.908, 4.34], [13.22, 5.433, 5.471], [1.985, 5.29, 3.354], [1.513, 9.42, 11.929], [13.005, 7.149, 10.848], [1.784, 11.597, 3.097], [12.787, 13.103, 1.336], [6.583, 11.006, 9.69], [4.659, 13.136, 7.469], [5.127, 5.849, 5.819], [12.436, 6.056, 2.247], [10.569, 4.831, 2.991], [12.674, 13.787, 10.206], [3.138, 1.856, 4.404], [9.534, 11.219, 1.388], [1.276, 11.59, 9.098], [6.714, 11.276, 13.452], [8.85, 11.433, 6.137], [3.155, 13.749, 0.818], [12.166, 11.595, 4.689], [13.361, 3.405, 10.719], [10.947, 6.077, 10.845], [9.795, 11.584, 11.52], [13.493, 2.574, 5.024], [3.8, 9.48, 12.463], [2.624, 11.951, 5.308], [1.122, 8.42, 1.338], [3.751, 5.988, 12.539], [13.874, 11.362, 7.253], [1.659, 8.024, 6.145], [0.297, 7.747, 8.034], [7.441, 0.839, 10.175], [13.961, 11.948, 10.898], [5.776, 8.48, 0.98], [2.338, 4.302, 7.259], [4.389, 7.904, 2.783], [11.51, 8.133, 5.37], [0.33, 2.079, 1.471], [11.128, 0.38, 7.179], [8.879, 4.711, 13.726], [6.29, 13.496, 5.85], [9.123, 13.278, 0.36], [0.413, 5.265, 13.432], [5.416, 9.795, 6.199], [6.4, 0.867, 2.693], [9.997, 9.484, 10.524], [4.088, 7.657, 9.077], [5.436, 2.527, 13.551], [11.334, 2.133, 0.39], [7.033, 7.527, 11.728], [13.771, 0.167, 4.571], [9.545, 7.828, 0.763], [2.251, 2.214, 11.95], [6.284, 2.81, 6.968], [11.952, 10.469, 8.481], [12.578, 10.186, 13.427], [12.676, 3.624, 8.501], [7.708, 3.069, 5.214]]}}, "structure_relaxed_by_dft": {"cubic_cell_side_angstrom": 14.187, "positions_angstrom": {"As": [[4.596, 10.729, 8.175], [7.8, 1.317, 8.15], [5.17, 10.782, 1.035], [11.992, 10.943, 1.703], [10.58, 13.082, 9.594], [12.412, 6.986, 7.099], [5.328, 13.06, 3.66], [11.694, 7.044, 0.049], [0.723, 10.338, 13.955], [0.588, 5.428, 11.063]], "Ga": [[13.37, 13.901, 7.052], [1.63, 3.253, 14.043], [4.068, 1.223, 2.159], [5.724, 7.661, 7.36], [0.488, 2.967, 7.229], [5.062, 11.463, 11.723], [10.444, 13.181, 5.352], [10.99, 10.328, 6.279], [1.18, 3.037, 3.402], [4.195, 3.799, 11.822], [1.86, 0.08, 5.425], [3.816, 0.562, 12.941]], "Ge": [[6.19, 6.805, 3.983], [10.882, 0.202, 1.659], [1.487, 5.754, 5.506], [5.199, 6.47, 10.79], [7.767, 8.925, 9.987], [8.949, 6.526, 2.63]], "Se": [[4.158, 13.515, 10.958], [8.977, 2.366, 13.918], [1.313, 0.747, 7.776], [10.967, 4.967, 12.838], [6.644, 11.207, 2.942], [3.999, 3.446, 1.01], [8.047, 7.648, 8.065], [9.139, 3.323, 8.628], [5.66, 4.257, 10.022], [7.023, 5.171, 2.43], [0.343, 9.776, 3.066], [9.735, 0.779, 10.981], [10.062, 0.799, 3.766], [9.292, 4.019, 6.422], [8.23, 8.029, 4.305], [13.272, 5.477, 5.404], [1.983, 5.278, 3.224], [1.455, 9.383, 11.883], [13.002, 7.215, 10.929], [1.796, 11.649, 3.069], [12.895, 13.143, 1.376], [6.598, 11.06, 9.699], [4.624, 13.11, 7.411], [5.287, 5.821, 5.883], [12.467, 6.031, 2.081], [10.621, 4.9, 2.966], [12.758, 13.983, 10.342], [3.144, 1.84, 4.363], [9.534, 11.365, 1.714], [1.278, 11.74, 9.217], [6.693, 11.359, 13.459], [8.937, 11.493, 6.169], [3.139, 13.719, 0.752], [12.279, 11.721, 4.72], [13.419, 3.483, 10.707], [11.002, 6.101, 10.655], [9.825, 11.723, 11.542], [13.539, 2.639, 5.015], [3.747, 9.55, 12.451], [2.605, 11.981, 5.295], [1.151, 8.469, 1.296], [3.757, 6.009, 12.609], [13.95, 11.473, 7.343], [1.726, 8.056, 6.02], [0.389, 7.826, 7.915], [7.422, 0.748, 10.504], [13.977, 12.097, 11.005], [5.661, 8.412, 0.959], [2.409, 4.359, 7.151], [4.428, 7.955, 2.902], [11.769, 8.317, 5.256], [0.348, 2.027, 1.425], [11.156, 0.469, 7.222], [8.802, 4.703, 13.771], [6.323, 13.378, 5.838], [9.309, 13.184, 0.317], [0.397, 5.255, 13.467], [5.417, 9.797, 6.223], [6.384, 0.78, 2.639], [10.021, 9.568, 10.634], [4.089, 7.712, 9.126], [5.449, 2.48, 13.541], [11.284, 2.165, 0.333], [7.019, 7.63, 11.814], [13.749, 0.19, 4.607], [9.55, 7.811, 0.67], [2.265, 2.225, 11.941], [6.02, 2.62, 7.152], [12.035, 10.56, 8.523], [12.526, 10.138, 13.593], [12.787, 3.744, 8.476], [7.578, 2.581, 5.436]]}}, "run_times": ["melt and quench on a learned NEP in LAMMPS, and an anneal on PET-MAD-S 1.6, 6 runs (100 atoms): 693 to 1,139 s each on 4 vCPUs (AMD EPYC, Intel Xeon).", "r²SCAN+rVV10 relaxation in VASP, 6 runs (100 atoms): 890 to 1,560 s each on 16 vCPUs (AMD EPYC, Intel Xeon).", "r²SCAN response to a field in VASP, with no result, 3 runs: 109 to 153 s each on 16 vCPUs (AMD EPYC, Intel Xeon).", "r²SCAN+rVV10 elastic constants in VASP, 6 runs (100 atoms): 906 to 1,592 s each on 16 vCPUs (AMD EPYC, Intel Xeon).", "HSE06 levels in VASP, 4 runs (100 atoms): 168 to 985 s each on 16 vCPUs (AMD EPYC, Intel Xeon).", "r²SCAN optical spectrum in VASP, 4 runs (100 atoms): 667 to 1,447 s each on 16 vCPUs (AMD EPYC).", "r²SCAN response to a field in VASP (100 atoms): 2,657 s on 16 vCPUs (AMD EPYC).", "r²SCAN+rVV10 force constants in VASP (100 atoms): 541 s on 16 vCPUs (AMD EPYC)."]}